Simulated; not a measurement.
{"film": "amorphous In–Hf oxide (In:Hf = 5:1)", "defect": "an oxygen vacancy", "series": "Oxygen vacancies in amorphous In–Hf oxide (In:Hf = 5:1), from site to site", "method": "Plane-wave PAW DFT in our DFT code, at the one k-point (¼, ¼, ¼) and at the film's own fixed lattice. r²SCAN found the structures, with the middle of a smooth cutoff at 330 eV in the searches and then at 540 eV. HSE06, DD-PBE0 and HISS are single points at those structures, at 510 eV. DD-PBE0 has 1/ε∞ = 0.243 of exact exchange, by the film's calculated ε∞, and HISS is a double range-separated hybrid. An even number of electrons was relaxed without spin, and then tested for a lower magnetic state in r²SCAN, but in the hybrids only at saddles with a narrow gap. \"HSE06, relaxed\" is no single point, but has each structure converged again in HSE06. At each charge DFT relaxed starting structures about the site, and for a full shell that stayed there a learned potential proposed more. The lowest form at the site was taken, which needn't be the lowest in the cell. Where hops were searched, it then settled, step by step, into any lower minimum that it reaches with its electrons kept, either over less than 0.2 eV or, if that minimum is no hop away, by a way no higher than its lowest hop. Values are for the settled form unless they say otherwise. A vacancy lies at that O site of the perfect film which is left over when all O are matched to those by the least movement, so it can move while trapped electrons stay on some of the same metals. An ionised one often settles at another site, and its main level then includes that move. Annealing, which wasn't done, would let an ionised one find lower sites and the glass close up further about it, and so raise its levels. Where no other start held two electrons, some moved metals or an O by 1 to 3 Å to make room for them, and how fast such a form arises is unknown. A formation energy has the Fermi level at the conduction edge, counts O from ½O₂ and H from ½H₂ at rest, and has Kumagai and Oba's correction for a charge's images. A level (q/q′) is the Fermi level at which those charges tie. Levels are counted from the same method's conduction edge in the perfect cell, with its atoms at rest, so a negative one is in the gap and a positive one in the band. That edge is at Γ, from a 2×2×2 mesh. Electrons that spread over more than a quarter of the atoms are the band's, and give no value. Atoms' shares and charges, lengths and harmonic wavenumbers are r²SCAN's. A free energy adds the ideal gas and three modes for each atom that comes or goes, and no other change in the film's vibrations or edges. To see whether the glass itself had relaxed, each full shell's form was undone, with any missing O put back in the best of up to 25 holes. A form one hop away wasn't, and may include such a gain. It's the end of one of the lowest few hops, and others may end lower. A metal counts as bonded to O and to H within 2.65 and 2.45 Å for In and 2.75 and 2.45 Å for Hf. A bond to O is broken or made if it passes that by 0.15 Å on both sides. Coordinates are in Å from the O, the vacant site, the H or the middle of two H.", "film's_making": "The film is modelled by 6 cubic and periodic cells of 155 atoms, with no surface and no hydrogen of their own. They're fully oxidised (In at +3, Hf at +4), so no cation dopes them, and they have no carriers. A learned potential cooled each from a melt, at 30 K/ps from 1,900 to 700 K, at no pressure. Its cations began mixed at random, and cells so small can't show whether they would separate. 5 more of this film's cells were dropped for beginning to crystallise. r²SCAN relaxed the cells to zero pressure, though a cube keeps a shear stress, mostly of 1 to 2 GPa, and aged them: it put a vacancy (neutral, and +2) or a proton at each O, or a hydride beside each metal atom, relaxed, undid that and relaxed again, and kept forms that were over 0.04 eV lower with no O–O or metal–metal bond. A wider search can still find lower ones. A sputtered or ALD film isn't made so, and its structure may differ.", "known_errors": "A random sample of defects was repeated, across some tens of amorphous oxides of In or Sn with various other cations. At the same structures, 34 r²SCAN levels differed in VASP by 0.03 eV, and 70 formation energies by 0.05 (root mean squares; 2 and 4% of the gap). From each method's conduction edge, 136 levels lay on average 0.53 eV higher in r²SCAN than in the RPA with G₀W₀'s edge, and 0.38 higher in HSE06 (20 and 14% of G₀W₀'s gap). DD-PBE0's and HISS's differed from the RPA's by 2 and 4% of it (root mean squares), though their gaps are 19 and 23% wider. None of those was a one-electron level, or that of a hydroxyl's own search. The following tests are of the same methods in amorphous In–Ga–Zn oxides, and not in this film. At 34 sites r²SCAN's search was repeated with twice the effort and another seed. Of their 60 forms, 49 kept their energy within 0.05 eV. Seven came out lower, by up to 0.4 eV (about 30% of r²SCAN's gap), and four higher, by up to 0.75. Forms in five compositions were relaxed again in cells eight times as large, in r²SCAN at the lower cutoff and with no new search. Some bare vacancies then gave their electrons to the band, and fell by 0.4 to 1.5 eV (30% of r²SCAN's gap or more), so the small cell can hold forms that a film wouldn't. They were all three neutral ones whose filled level lay within 0.3 eV of the conduction edge, three of 13 from there to 0.7, and seven of nine at +1 within 0.6, but none of 13 deeper forms. With electrons kept at the defect, 39 levels moved by 0.05 eV (root mean square; 4% of that gap), and 81 formation energies by 0.06, but 20 others, in which more than five atoms move over 0.5 Å, by 0.18 (15%). Where the ionised vacancy barely stays at its site, how far it settles depends on the search. ", "lab_check": "Nothing that this method gives for defects in this film has been checked against measurements. Against six measured amorphous oxides with Sn or Mg, HSE06's gaps were on average 31% too narrow, and HISS's and DD-PBE0's 12 and 15% off (root mean squares). What follows is of the same method in oxides of In, Ga and Zn alone. We found no measured thermodynamic level or formation energy of this defect in an amorphous film, so those and their trends with composition are unchecked. In crystalline ZnO, each method makes the vacancy deep, with no stable +1 charge, as is observed. Its filled level's depth there was 32% (1.0 eV) less than its absorption peak's energy in HSE06, which misses our bar of 0.8 eV, and 9 to 11% less in DD-PBE0 and HISS. With no bar set, 53 neutral vacancies' filled levels in amorphous InGaZnO₄ were compared with the mean optical depths of states in two sorts of transistor, which were put down to vacancies only by comparison with DFT. On average HSE06's were 17 and 31% too shallow, DD-PBE0's 36 and 13% too deep, and HISS's within 15%. HSE06's gap of amorphous InGaZnO₄ is 21% under measured ones, and DD-PBE0's and HISS's are 8 to 9% over.", "cell": {"atoms": "In50 Hf10 O95", "side_Å": 12.59, "film's_density_g/cm³": 7.47}, "site": "cell 5, site 123 (In3Hf), an O that was chosen at random, apart from its cell's others", "that_O_in_the_perfect_film": {"its_metals_(and_how_many_O_each_has)": "Hf at 2.12 Å (6 O), In at 2.22 Å (6 O), In at 2.26 Å (6 O), In at 2.30 Å (6 O)", "Bader_charge_e": -1.31, "electron's_potential_energy_over_the_mean_at_O_eV": -0.6, "atoms_within_3.5_Å_xyz": "O 0.00 0.00 0.00; Hf -0.18 0.30 -2.09; In -1.86 -0.19 1.20; In 1.50 -1.64 0.38; In 0.33 2.23 0.49; O 1.32 -1.38 -1.79; O -1.64 1.96 1.27; O 0.61 2.21 -1.74; O -1.83 1.53 -1.62; O -0.93 -1.60 2.55; O -2.47 -2.16 0.31; O 1.49 0.35 2.92; O 3.25 -0.35 0.57; O -1.83 -0.71 -2.88"}, "cell's_gap_eV": {"r²SCAN": 1.55, "HSE06": 2.49, "DD-PBE0": 3.13, "HISS": 3.42, "HSE06, relaxed": 2.54}, "calculated_static_permittivity_in_the_correction": 18.2, "charges": [{"charge": "+2", "starting_structures": "27, of which 8 went to another place or bonding", "film's_change": {"furthest_move": "O by 0.87 Å", "move_over_0.5_Å": "2 O and 1 Hf", "bonds_broken": "2 In–O", "bonds_made": "2 Hf–O"}, "atoms_within_3.5_Å_xyz": "O 0.57 -1.23 -1.40; O -1.46 1.64 0.96; In 0.37 2.33 0.42; In 1.55 -1.79 0.38; In -2.14 -0.26 1.38; Hf -0.34 0.30 -2.68; O 0.53 2.10 -1.82; O -1.89 1.41 -1.79; O -0.93 -1.62 2.48; O 3.20 -0.35 0.58; O 1.49 0.36 2.99; O -2.57 -2.21 0.37", "formation_energy_eV": {"r²SCAN": 4.07, "HSE06": 4.0, "DD-PBE0": 4.6, "HISS": 4.96, "HSE06, relaxed": 4.06}, "of_which_the_images'_correction_in_r²SCAN_eV": 0.31, "a_lower_form_one_hop_away": {"hop": "the vacancy moves", "barrier_in_r²SCAN_eV": 0.37, "formation_energy_eV": {"r²SCAN": 2.16, "HSE06": 2.22, "DD-PBE0": 2.81, "HISS": 3.26, "HSE06, relaxed": 2.22}}}, {"charge": "+1", "starting_structures": "7, of which 6 gave electrons to the conduction band", "trapped_electrons": {"of_the_highest_filled_level": "In with 5 O has 18% (and gains 0.29 e), In with 5 O has 13% (and gains 0.23 e)", "closest_of_those_metals": "In–In at 3.59 Å, against 4.04 in the perfect film"}, "film's_change": {"furthest_move": "In by 1.05 Å", "move_over_0.5_Å": "2 In, 5 O and 1 Hf", "bonds_broken": "5 In–O", "bonds_made": "3 In–O and 2 Hf–O"}, "trapped_electrons'_Kohn–Sham_level_eV": {"r²SCAN": -0.33, "HSE06": -0.67, "DD-PBE0": -1.27, "HISS": -1.05, "HSE06, relaxed": -0.78}, "formation_energy_eV": {"r²SCAN": 4.46, "HSE06": 4.14, "DD-PBE0": 4.46, "HISS": 4.74, "HSE06, relaxed": 4.14}, "of_which_the_images'_correction_in_r²SCAN_eV": 0.1}, {"charge": "0", "starting_structures": "35, of which 1 gave electrons to the conduction band", "trapped_electrons": {"of_the_highest_filled_level": "In with 5 O has 21% (and gains 0.75 e), In with 5 O has 12% (and gains 0.35 e)", "closest_of_those_metals": "In–In at 3.03 Å, against 4.04 in the perfect film"}, "film's_change": {"furthest_move": "In by 1.12 Å", "move_over_0.5_Å": "2 In, 2 O and 1 Hf", "bonds_broken": "3 In–O and 1 Hf–O", "bonds_made": "2 In–O and 2 Hf–O"}, "atoms_within_3.5_Å_xyz": "In 1.09 -0.76 0.97; In 0.29 2.09 0.32; O 0.89 -1.19 -1.60; In -2.02 -0.16 1.37; Hf -0.28 0.32 -2.78; O -1.80 1.33 -1.71; O -1.68 1.94 1.24; O 0.54 2.12 -1.98; O -0.82 -1.59 2.54; O 3.12 -0.14 0.27; O -2.45 -2.16 0.35; O 1.58 0.24 3.00", "trapped_electrons'_Kohn–Sham_level_eV": {"r²SCAN": -0.96, "HSE06": -1.49, "DD-PBE0": -2.11, "HISS": -2.01, "HSE06, relaxed": -1.48}, "formation_energy_eV": {"r²SCAN": 4.09, "HSE06": 3.47, "DD-PBE0": 3.51, "HISS": 3.6, "HSE06, relaxed": 3.44}, "a_lower_form_one_hop_away": {"hop": "the vacancy moves", "barrier_in_r²SCAN_eV": 0.69, "formation_energy_eV": {"r²SCAN": 3.37, "HSE06": 3.14, "DD-PBE0": 3.19, "HISS": 3.74, "HSE06, relaxed": 3.07}}}], "level_(+2/0)_from_the_conduction_edge_eV": {"r²SCAN": 0.01, "HSE06": -0.26, "DD-PBE0": -0.54, "HISS": -0.68, "HSE06, relaxed": -0.31}, "that_level_with_the_lower_forms_one_hop_away_eV": {"r²SCAN": 0.61, "HSE06": 0.46, "DD-PBE0": 0.19, "HISS": 0.24, "HSE06, relaxed": 0.43}, "stable_charge_at_the_conduction_edge,_before_any_hop": {"r²SCAN": "+2", "HSE06": "0", "DD-PBE0": "0", "HISS": "0", "HSE06, relaxed": "0"}, "those_methods_agree_on_it": false, "levels_with_every_charge_at_the_chosen_site_eV": {"(+2/+1)": {"r²SCAN": 0.39, "HSE06": 0.14, "DD-PBE0": -0.13, "HISS": -0.23, "HSE06, relaxed": 0.08}, "(+1/0)": {"r²SCAN": -0.37, "HSE06": -0.66, "DD-PBE0": -0.96, "HISS": -1.14, "HSE06, relaxed": -0.7}}, "correlation_energy_U_there,_the_second_electron's_level_less_the_first's_eV": {"r²SCAN": -0.76, "HSE06": -0.8, "DD-PBE0": -0.82, "HISS": -0.91, "HSE06, relaxed": -0.78}, "notes": ["At charge +1, in r²SCAN, the highest filled level lies over the conduction edge or within 0.6 eV of it, so in a larger cell the band may take its electrons.", "In HSE06, DD-PBE0, HISS and relaxed HSE06, the other charge is the stable one after that hop."], "note_on_the_runs": "A run of rough relaxations has up to four, with the time of all and the steps of the longest.", "run_times": ["rough r²SCAN relaxations of a search, in our DFT code, 32 runs (154 to 155 atoms): 88 to 3,261 s each on 4 vCPUs (AMD EPYC, Intel Xeon).", "relaxations with a learned potential, and not DFT, 2 runs (154 atoms): 6 to 8 s each on one shared H100.", "r²SCAN relaxation and single point, in our DFT code, 4 runs (154 to 155 atoms): 219 to 477 s each on 8 vCPUs (AMD EPYC, Intel Xeon).", "single points in HSE06, DD-PBE0, HISS, with the search for lower states, in our DFT code, 2 runs (154 atoms): 874 to 876 s each on 16 vCPUs (AMD EPYC).", "HSE06 relaxation and single point, in our DFT code, 2 runs (154 atoms): 565 to 1,459 s each on 16 vCPUs (AMD EPYC, Intel Xeon).", "single points in HSE06, DD-PBE0, HISS, with the search for lower states, in our DFT code, 2 runs (154 to 155 atoms): 46 to 103 s each on one H100.", "HSE06 relaxation and single point, in our DFT code, 2 runs (154 to 155 atoms): 25 to 57 s each on one H100.", "the molecule O₂ in each method, in our DFT code (2 atoms): 53 s on one H200.", "r²SCAN force constants by finite differences, in our DFT code (155 atoms): 244 s on 8 vCPUs (AMD EPYC).", "single points in r²SCAN, HSE06, DD-PBE0, HISS, with the search for lower states, in our DFT code (155 atoms): 121 s on one H100.", "single points in HSE06, with the search for lower states, in our DFT code (155 atoms): 42 s on one H100."]}